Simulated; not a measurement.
{"formula": "La2AuSi2", "space_group": "C2/m", "property": "plasma frequency and Fermi velocity", "method": {"name": "r²SCAN", "program": "The DFT code and BoltzTraP2 26.3.1", "known_error": "In our tests on 28 metals, its plasma frequencies missed the measured ones by 13% in the median and were mostly too high, most of all in the magnets Fe and FeSn, at 1.7 and 2.6 times the measured."}, "notes": ["BoltzTraP2 interpolated the bands from 4900 irreducible k-points. The sums over the Fermi surface are at 300 K, without spin–orbit coupling. The plasma frequency is Drude's, unscreened. All electrons are taken to have one mean free path λ, which isn't calculated. Correlations that make electrons heavier are left out.", "These are the figures of the magnetic order that is given, and can change much with that order.", "The remaining notes are on the crystal's structure and ground state.", "r²SCAN can give a metal moments that are too large, or that the real one lacks, and can choose the wrong order."], "values": {"plasma_frequency_eV": 1.7, "rms_fermi_velocity_1e5_m_per_s": 2.43, "resistivity_times_mean_free_path_1e-16_ohm_m2": 46.7, "lowest_plasma_frequency_eV": 1.62, "highest_plasma_frequency_eV": 1.75, "resistivity_times_mean_free_path_along_best_axis_1e-16_ohm_m2": 40.5, "resistivity_times_mean_free_path_along_worst_axis_1e-16_ohm_m2": 51.7}, "structure": {"cell": {"a": 11.387, "b": 4.38, "c": 11.067, "beta": 117.84}, "sites": [["La", "4i", 0.1109, 0, 0.4097], ["La", "4i", 0.2858, 0, 0.8479], ["Au", "4i", 0.4411, 0, 0.1831], ["Si", "4i", 0.0312, 0, 0.9121], ["Si", "4i", 0.3959, 0, 0.3915]], "relaxed_in": "r²SCAN", "starting_structure": "a calculated one from the Alexandria database"}, "ground_state": {"method": "r²SCAN", "program": "dft", "energy_above_hull_meV_per_atom": 29, "magnetic_order": "antiferromagnetic"}, "notes_on_the_results": {"notes": ["The plasma frequency is 1.75 eV at 5° from [101], 1.73 along b and 1.62 at 3° from [10−1], with a root mean square of 1.70. On their own k-mesh, these sums have 0.46 states per eV and atom at the Fermi level.", "The resistivity times λ is 40.5 × 10⁻¹⁶ Ω m² at 10° from [101], 49.6 at 12° from [10−1] and 51.7 along b, with a harmonic mean of 46.7."]}, "run_times": {"this_property": ["r²SCAN single point with band energies, 17 runs (20 atoms, 240 k-points, spin-polarised): from 2.0 min (bands at 82 k-points) to 7.4 min (bands at 700 k-points) on 16 vCPUs, summing to 73 min.", "BoltzTraP2, band interpolation and Boltzmann transport, 4 runs (20 atoms): from 5 s (16 bands, 82 irreducible k-points) to 15 s (18 bands, 1,733 irreducible k-points) on 4 vCPUs (AMD EPYC), summing to 32 s.", "BoltzTraP2, band interpolation and Boltzmann transport (20 atoms, 18 bands, 4,900 irreducible k-points): 48 s on 32 vCPUs (AMD EPYC).", "Together these used 20 vCPU-hours."]}}